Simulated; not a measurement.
{"formula": "Zr2Zn2Ga", "space_group": "Cmmm", "property": "plasma frequency and Fermi velocity", "method": {"name": "r²SCAN", "program": "The DFT code and BoltzTraP2 26.3.1", "known_error": "In our tests on 28 metals, its plasma frequencies missed the measured ones by 13% in the median and were mostly too high, most of all in the magnets Fe and FeSn, at 1.7 and 2.6 times the measured."}, "notes": ["BoltzTraP2 interpolated the bands from 946 irreducible k-points. The sums over the Fermi surface are at 300 K, without spin–orbit coupling. The plasma frequency is Drude's, unscreened. All electrons are taken to have one mean free path λ, which isn't calculated. Correlations that make electrons heavier are left out."], "structure": {"cell": {"a": 4.218, "b": 13.141, "c": 3.168}, "sites": [["Zr", "4i", 0, 0.1167, 0], ["Zn", "4j", 0, 0.2997, 0.5], ["Ga", "2c", 0.5, 0, 0.5]], "relaxed_in": "r²SCAN", "starting_structure": "a calculated one from the Alexandria database"}, "values": {"plasma_frequency_eV": 3.3, "rms_fermi_velocity_1e5_m_per_s": 4.12, "resistivity_times_mean_free_path_1e-16_ohm_m2": 19.5, "lowest_plasma_frequency_eV": 2.98, "highest_plasma_frequency_eV": 3.71, "resistivity_times_mean_free_path_along_best_axis_1e-16_ohm_m2": 15.6, "resistivity_times_mean_free_path_along_worst_axis_1e-16_ohm_m2": 23.1}, "ground_state": {"method": "r²SCAN", "program": "dft", "energy_above_hull_meV_per_atom": 67, "magnetic_order": "none"}, "notes_on_the_results": {"notes": ["The plasma frequency is 3.71 eV along c, 3.17 along b and 2.98 along a, with a root mean square of 3.30. On their own k-mesh, these sums have 0.43 states per eV and atom at the Fermi level.", "The resistivity times λ is 15.6 × 10⁻¹⁶ Ω m² along c, 21.4 along b and 23.1 along a, with a harmonic mean of 19.5."]}, "run_times": {"this_property": ["r²SCAN single point with band energies, 4 runs (5 atoms, 480 k-points): from 10 s (bands at 152 k-points) to 18 s (bands at 320 k-points) on 4 vCPUs (AMD EPYC), summing to 53 s.", "r²SCAN single point with band energies (5 atoms, 480 k-points, bands at 946 k-points): 11 s on 16 vCPUs (AMD EPYC).", "BoltzTraP2, band interpolation and Boltzmann transport, 3 runs (5 atoms, 4 bands): from 5 s (152 irreducible k-points) to 10 s (946 irreducible k-points) on 4 vCPUs (AMD EPYC), summing to 20 s.", "Together these used 7.8 vCPU-minutes."]}}